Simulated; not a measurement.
{"formula": "Ba2Au3Sb", "space_group": "Fmmm", "property": "orbital make-up of the electronic states", "method": {"name": "r²SCAN, with Löwdin's projections of the states", "program": "our DFT code", "known_error": "In our tests on 61 crystals, our DFT code and VASP agreed within 0.05 eV on a centre and 1 point on a share nine times in ten, but another choice of orbitals often changes a share by 10 to 60% of itself, and typically moves a centre by 0.1 eV, or by 0.3 for an early metal's d and 0.7 for a metal's p."}, "notes": ["Our DFT code projects the states on free atoms' orbitals, made orthogonal by Löwdin's method, and our own script averages over energy, so counts and shares are approximate.", "A shell's centre is the mean energy of the middle 80% of its filled states, over all its element's atoms, and its marks are the means around their 10% and 90% points. Its count includes its share of the bonds, so a formally empty shell has one too.", "Energies are from the Fermi level, and states are counted down to −12 eV, or −17 for Ba 5p, Sb 5s and Sb 5p. A shell may have gaps between its marks, so its centre is a mean and needn't be a level. Weight in a distant band can pull a mark far out, and the centre too.", "Densities of states are of both spins, and are converged to about 5%, except beside narrow peaks and in dips. Those at the Fermi level are averaged over about 0.1 eV, so beside a steep edge they take in its tail.", "The rest of the states lies in shells that aren't named, such as most elements' outer s, or in no orbital, as between the atoms. Most metals' empty p shells aren't projected on, so their neighbours' counts and shares take in part of that weight.", "The empty d shell of Ba is projected on for the shares, and not for the counts.", "The d shell of Ba is wide enough to take in part of the neighbours' states, so its weight at the Fermi level can be too high.", "These states are calculated without spin–orbit coupling, which would split Au 5d, Ba 5p and Sb 5p."], "structure": {"cell": {"a": 8.882, "b": 9.66, "c": 16.786}, "sites": [["Ba", "8f", 0.25, 0.25, 0.25], ["Ba", "8g", 0.2366, 0, 0], ["Au", "8i", 0, 0, 0.167], ["Au", "16m", 0, 0.2499, 0.4171], ["Sb", "8i", 0, 0, 0.3351]], "relaxed_in": "r²SCAN", "starting_structure": "a calculated one from the Alexandria database"}, "values": {"filled_shells": {"Ba 5p": {"electrons_per_atom": 6.0, "centre_eV": -13.92, "lower_mark_eV": -14.1, "upper_mark_eV": -13.6}, "Au 5d": {"electrons_per_atom": 9.8, "centre_eV": -4.41, "lower_mark_eV": -5.4, "upper_mark_eV": -3.2}, "Sb 5s": {"electrons_per_atom": 1.8, "centre_eV": -9.23, "lower_mark_eV": -10.0, "upper_mark_eV": -3.6}, "Sb 5p": {"electrons_per_atom": 4.4, "centre_eV": -2.44, "lower_mark_eV": -5.4, "upper_mark_eV": -0.8}}, "states_at_the_fermi_level_per_eV_per_atom": 0.32, "mean_states_per_eV_per_atom_in_ranges_from_the_fermi_level": {"−1.5 to 0 eV": 0.45, "−0.3 to 0 eV": 0.17, "0 to 0.3 eV": 0.41, "0 to 1.5 eV": 0.51}, "shares_at_the_fermi_level_percent": {"Ba 5d": 41, "Sb 5p": 22, "Au 5d": 11, "Sb 5s": 1, "the rest": 25}, "states_at_the_fermi_level_per_eV_per_atom_of_its_element": {"Ba 5d": 0.4, "Au 5d": 0.068, "Sb 5s": 0.016, "Sb 5p": 0.44}}, "ground_state": {"method": "r²SCAN", "program": "our DFT code", "energy_above_hull_meV_per_atom": 50, "magnetic_order": "none"}, "notes_on_the_results": {"notes": ["Within 1.5 eV of the Fermi level the density of states, per eV and atom and averaged over about 0.1 eV, is highest (0.99) at −1.25 eV. It stays above half of that from −1.58 to −0.98 eV, which reaches beyond those 1.5 eV. Within 1.5 eV of the Fermi level it is lowest (0.092) at −0.25 eV."]}, "run_times": {"this_property": ["Our DFT code, r²SCAN single point with density of states, 2 runs (12 atoms, 6×6×6 k-mesh, 11×11×11 k-mesh for the density of states): 53 to 64 s each on 16 vCPUs (AMD EPYC).", "Of these, the runs added for the analysis of the shells (methods run: r²SCAN) used 17 vCPU-minutes.", "Of these, the runs added for the analysis of the Fermi level (methods run: r²SCAN) used 14 vCPU-minutes.", "A calculation may also rest on runs that weren't added for it."]}}